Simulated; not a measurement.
{"material": "amorphous Si₀.₆La₀.₄O₁.₈ on monolayer WSe₂", "family": "amorphous insulators on monolayer channels", "design": {"channel": "WSe2", "host": "Si", "guest": "La", "share": 0.4, "nitrogen": 0}, "what": "one periodic stack of amorphous Si₀.₆La₀.₄O₁.₈ and monolayer WSe₂, with two interfaces", "formula": "La18W12H8O85Se24Si27", "method": "A stack is periodic, with one perfect trigonal prismatic sheet of 12 formula units between the two faces of a film of the insulator. The film was melted and quenched alone by the learned potential PET-MAD, with every mass set to 25 u, and four hydrogens on each face, which extra anions balance (two H₂O in an oxide). Restraints kept it within 21 Å, the anions apart, and each hydrogen on an anion near its face. That potential, with D3's dispersion, laid the sheet on the film and set the stack's height. Then r²SCAN+rVV10 relaxed its atoms for up to about eight steps at Γ, and r²SCAN at one other k-point lined up the sheet and the film's middle by the potentials at their atoms. The insulator's edges are medians over 6 cells of the glass alone, which PET-MAD quenched and r²SCAN relaxed. They are from PBE0 with 1/ε∞ of exact exchange, in one snapshot of PET-MAD's zero-point and 300 K vibrations. The sheet is cut from the 2H crystal, as r²SCAN+rVV10 relaxes that. Its edges are the free sheet's in HSE06, each moved as spin–orbit coupling moves r²SCAN's. The code is our DFT code, but for the crystal, the spin–orbit shifts and the glass's ε∞, which are VASP's.", "check_against_measurements": {"summary": "This method failed its check, against 20 barriers for holes by photoemission on MoS₂ and WS₂ of one or more layers. A change of insulator was 1.31 eV off (root mean square), where 0.5 was allowed and predicting no change gives 1.28. The values were 1.0 eV off, and the worst, one each of TiO₂ and ZnO, 2.5 eV. Three changes of channel on silica were 0.95 eV off, against 0.57. Six conduction edges by internal photoemission were from 0.4 eV too low to 1.4 eV too high. These figures are from before hydrogen was tethered to the anions in the melt. The channel's gap, which the barrier for electrons subtracts, is unchecked, as are the density, the permittivity and the bonds.", "properties": {}}, "caveats": ["The barriers rest on the dipoles of the film's faces, which the potential and the assumed amount of hydrogen set, and the standard errors leave that out. The potential feels no long-range field, and nothing keeps a film unpolarised. So a stack's barriers are for the film's middle, between faces whose own can differ by 2 eV. An insulator that is grown on a sheet may meet it quite differently, and its screening of the sheet's gap isn't included.", "A stack has a gap if r²SCAN gives it over 0.3 eV at its one k-point. The others are averaged in, and the mean is unsound if they are the majority.", "By our own rule, a cell is partly crystallised if its cations' strongest Bragg peak is over half a perfect crystal's. Glassy ones have 0.15 to 0.4 of it, and some lie between.", "The hybrid's gaps of these glasses can miss those of real films by about 2 eV either way. Silica's is 9.9 eV against a measured 8.9 (Afanas'ev and Stesmans, 2000).", "The quick quench leaves defects in some films, such as molecules of water, or silicon with under four anions."], "against_photoemission": "This very pair wasn't compared. In the check's SiO₂ on multilayer WSe₂, the insulator's conduction edge over the channel's valence edge is 0.41 eV below one group's measured value. This design may miss by another amount.", "this_stack": {"electron_barrier_ev": 2.884, "hole_barrier_ev": 2.707, "r2scan_gap_at_one_k_point_ev": 2.248}, "mean_of_all_stacks": {"electron_barrier_ev": 2.546, "hole_barrier_ev": 3.045, "percent_with_a_gap": 100.0}, "partly_crystallised": false, "strongest_bragg_peak_of_the_cations": 0.16, "closest_pair_across_without_hydrogen": {"atoms": "Se–O", "angstrom": 2.98}, "hydrogens_on_no_anion": 0, "oxygens_with_two_or_more_hydrogens": 0, "silicons_with_under_four_anions": 0, "quench_ps": 14.7, "structure_from_learned_potential": {"lattice_angstrom": [[11.424, 0.0, 0.0], [-5.712, 9.894, 0.0], [0.0, 0.0, 26.263]], "sites_fractional": [["W", 0.1853, 0.6468, 0.0656], ["Se", 0.8523, 0.3139, 0.0022], ["Se", 0.8504, 0.3132, 0.1288], ["W", 0.3531, 0.9813, 0.0636], ["Se", 0.019, 0.6466, 0.0019], ["Se", 0.0191, 0.6488, 0.1278], ["W", 0.1859, 0.1481, 0.0646], ["Se", 0.8511, 0.8144, 0.0019], ["Se", 0.8532, 0.8152, 0.1287], ["W", 0.3526, 0.4807, 0.0661], ["Se", 0.0181, 0.148, 0.0019], ["Se", 0.0201, 0.1469, 0.1285], ["W", 0.5201, 0.8146, 0.0661], ["Se", 0.1847, 0.4786, 0.0036], ["Se", 0.185, 0.4805, 0.1292], ["W", 0.5186, 0.3149, 0.0645], ["Se", 0.1851, 0.9812, 0.0007], ["Se", 0.1881, 0.9811, 0.1265], ["W", 0.6851, 0.648, 0.0659], ["Se", 0.352, 0.3154, 0.0015], ["Se", 0.3521, 0.3129, 0.1284], ["W", 0.8518, 0.9814, 0.0655], ["Se", 0.5184, 0.6474, 0.0028], ["Se", 0.5185, 0.6473, 0.1297], ["W", 0.6855, 0.1464, 0.0648], ["Se", 0.3533, 0.8131, 0.0025], ["Se", 0.3513, 0.8151, 0.1283], ["W", 0.8511, 0.4805, 0.0652], ["Se", 0.5203, 0.1489, 0.0008], ["Se", 0.5187, 0.1468, 0.1264], ["W", 0.0188, 0.8146, 0.0646], ["Se", 0.686, 0.4825, 0.0019], ["Se", 0.684, 0.4801, 0.1284], ["W", 0.0177, 0.3129, 0.0661], ["Se", 0.6852, 0.9798, 0.0019], ["Se", 0.686, 0.9817, 0.1292], ["O", 0.2906, 0.3936, 0.3973], ["O", 0.7657, 0.625, 0.8135], ["Si", 0.4646, 0.2435, 0.2906], ["Si", 0.5622, 0.1928, 0.8158], ["O", 0.2843, 0.8737, 0.7254], ["La", 0.697, 0.4061, 0.3904], ["La", 0.9597, 0.3989, 0.6738], ["O", 0.0401, 0.8822, 0.3746], ["O", 0.2809, 0.1516, 0.7478], ["La", 0.0458, 0.6904, 0.5727], ["O", 0.3137, 0.3856, 0.5751], ["O", 0.2306, 0.3588, 0.7338], ["O", 0.4903, 0.7182, 0.4886], ["O", 0.6345, 0.8131, 0.2527], ["O", 0.0683, 0.462, 0.4131], ["La", 0.072, 0.6817, 0.4002], ["O", 0.7599, 0.632, 0.2726], ["Si", 0.1804, 0.2112, 0.7539], ["O", 0.5962, 0.1827, 0.4477], ["O", 0.7999, 0.1515, 0.4674], ["Si", 0.3002, 0.6842, 0.8416], ["Si", 0.6306, 0.4744, 0.8136], ["O", 0.897, 0.5375, 0.3302], ["O", 0.8325, 0.0829, 0.7897], ["O", 0.3283, 0.0034, 0.4471], ["Si", 0.8829, 0.8164, 0.391], ["O", 0.1203, 0.1351, 0.5785], ["O", 0.8819, 0.4988, 0.2354], ["Si", 0.8908, 0.6128, 0.2785], ["O", 0.8386, 0.6662, 0.4138], ["O", 0.5651, 0.1561, 0.7558], ["Si", 0.1485, 0.2945, 0.5786], ["Si", 0.3823, 0.8104, 0.3696], ["O", 0.7668, 0.6369, 0.6431], ["O", 0.2627, 0.8197, 0.3405], ["O", 0.6743, 0.3587, 0.8256], ["O", 0.9024, 0.4544, 0.5919], ["O", 0.5717, 0.549, 0.3873], ["Si", 0.0647, 0.2356, 0.2819], ["O", 0.4497, 0.2908, 0.4036], ["Si", 0.7043, 0.5616, 0.5898], ["O", 0.4647, 0.9275, 0.249], ["O", 0.4987, 0.9567, 0.3964], ["O", 0.8369, 0.2629, 0.3685], ["O", 0.0968, 0.3083, 0.5225], ["O", 0.6481, 0.3986, 0.5953], ["O", 0.7088, 0.2367, 0.5417], ["O", 0.7159, 0.9033, 0.5232], ["La", 0.6722, 0.6745, 0.482], ["O", 0.2343, 0.6336, 0.5517], ["O", 0.3042, 0.7009, 0.4131], ["O", 0.1965, 0.6025, 0.7171], ["O", 0.0176, 0.7605, 0.2671], ["Si", 0.149, 0.5488, 0.7755], ["Si", 0.3072, 0.762, 0.6993], ["Si", 0.5572, 0.8567, 0.5215], ["La", 0.5333, 0.2813, 0.6901], ["O", 0.4144, 0.157, 0.8355], ["O", 0.077, 0.3241, 0.6248], ["O", 0.6608, 0.7569, 0.763], ["O", 0.5121, 0.9592, 0.4963], ["Si", 0.4326, 0.4957, 0.61], ["O", 0.7806, 0.4636, 0.7071], ["La", 0.8958, 0.9032, 0.2628], ["O", 0.3345, 0.1165, 0.3179], ["O", 0.0044, 0.6588, 0.6671], ["O", 0.282, 0.5535, 0.805], ["O", 0.722, 0.2479, 0.6443], ["O", 0.8122, 0.4036, 0.4616], ["O", 0.007, 0.3958, 0.8962], ["O", 0.1085, 0.8016, 0.4867], ["Si", 0.2016, 0.0521, 0.5935], ["Si", 0.855, 0.6166, 0.688], ["Si", 0.4379, 0.4227, 0.4152], ["O", 0.0844, 0.9012, 0.6114], ["O", 0.4902, 0.8275, 0.578], ["Si", 0.4789, 0.0251, 0.4488], ["O", 0.2687, 0.6361, 0.9006], ["La", 0.2646, 0.5189, 0.473], ["Si", 0.9546, 0.0528, 0.7841], ["O", 0.4838, 0.7901, 0.3293], ["La", 0.1985, 0.1393, 0.3829], ["O", 0.1163, 0.0125, 0.2299], ["O", 0.44, 0.8165, 0.8333], ["O", 0.4491, 0.3761, 0.2864], ["O", 0.0949, 0.1734, 0.81], ["Si", 0.7419, 0.2505, 0.4812], ["O", 0.0557, 0.3441, 0.3218], ["O", 0.304, 0.1153, 0.6406], ["La", 0.4383, 0.5587, 0.7327], ["O", 0.8097, 0.6347, 0.5443], ["La", 0.5635, 0.611, 0.3038], ["O", 0.6343, 0.1204, 0.8444], ["La", 0.5899, 0.948, 0.7745], ["O", 0.2673, 0.0259, 0.5424], ["La", 0.8684, 0.2866, 0.8375], ["La", 0.758, 0.0237, 0.3873], ["O", 0.0049, 0.193, 0.4074], ["Si", 0.7953, 0.7528, 0.777], ["O", 0.5308, 0.4766, 0.8579], ["La", 0.947, 0.0792, 0.4998], ["La", 0.1367, 0.9365, 0.7012], ["O", 0.4567, 0.4723, 0.474], ["O", 0.4518, 0.7797, 0.7139], ["O", 0.9095, 0.8988, 0.801], ["Si", 0.5687, 0.8968, 0.2782], ["O", 0.8451, 0.8937, 0.436], ["O", 0.6925, 0.0343, 0.3034], ["O", 0.5714, 0.5754, 0.5755], ["O", 0.2793, 0.7574, 0.6376], ["O", 0.0382, 0.1032, 0.3142], ["O", 0.0305, 0.0832, 0.727], ["O", 0.8804, 0.7391, 0.7282], ["O", 0.5469, 0.4365, 0.7612], ["O", 0.4681, 0.444, 0.6608], ["O", 0.1294, 0.0473, 0.4669], ["O", 0.7898, 0.8264, 0.3446], ["O", 0.2072, 0.3068, 0.2512], ["O", 0.4468, 0.1737, 0.2322], ["La", 0.812, 0.2751, 0.2799], ["O", 0.0047, 0.4168, 0.7692], ["Si", 0.2014, 0.9652, 0.4867], ["Si", 0.0002, 0.3223, 0.3826], ["O", 0.6138, 0.2796, 0.3106], ["O", 0.9391, 0.1884, 0.2434], ["La", 0.2559, 0.925, 0.2629], ["Si", 0.3466, 0.7028, 0.5955], ["O", 0.1612, 0.6686, 0.814], ["O", 0.3839, 0.6017, 0.6278], ["Si", 0.7468, 0.3298, 0.5917], ["H", 0.5055, 0.138, 0.2244], ["H", 0.2955, 0.3302, 0.2669], ["H", 0.1615, 0.11, 0.2269], ["H", 0.8971, 0.5286, 0.2003], ["H", 0.3232, 0.7034, 0.9256], ["H", 0.3544, 0.1497, 0.8072], ["H", 0.5729, 0.5288, 0.8879], ["H", 0.0927, 0.4676, 0.9084]]}, "structure_after_r2scan": {"lattice_angstrom": [[11.424, 0.0, 0.0], [-5.712, 9.894, 0.0], [0.0, 0.0, 26.263]], "sites_fractional": [["W", 0.2216, 0.6404, 0.0648], ["Se", 0.8869, 0.3071, 0.002], ["Se", 0.8878, 0.3088, 0.129], ["W", 0.389, 0.9752, 0.0644], ["Se", 0.0547, 0.6413, 0.0012], ["Se", 0.056, 0.642, 0.1281], ["W", 0.2217, 0.1415, 0.0649], ["Se", 0.8889, 0.8091, 0.0017], ["Se", 0.8885, 0.8082, 0.1288], ["W", 0.388, 0.475, 0.0649], ["Se", 0.0547, 0.1421, 0.0014], ["Se", 0.0558, 0.1429, 0.1286], ["W", 0.5568, 0.8084, 0.0655], ["Se", 0.2205, 0.4728, 0.0016], ["Se", 0.2217, 0.475, 0.129], ["W", 0.5544, 0.3086, 0.0642], ["Se", 0.2217, 0.9749, 0.001], ["Se", 0.224, 0.9749, 0.128], ["W", 0.7212, 0.6416, 0.0649], ["Se", 0.3874, 0.3083, 0.0008], ["Se", 0.3879, 0.3089, 0.1282], ["W", 0.8889, 0.9759, 0.0654], ["Se", 0.555, 0.6416, 0.0013], ["Se", 0.5548, 0.6409, 0.129], ["W", 0.7221, 0.1411, 0.0653], ["Se", 0.3906, 0.8089, 0.0024], ["Se", 0.3884, 0.8077, 0.1283], ["W", 0.8872, 0.4747, 0.0648], ["Se", 0.5562, 0.142, 0.0009], ["Se", 0.5556, 0.1419, 0.1276], ["W", 0.0558, 0.8087, 0.065], ["Se", 0.7215, 0.4755, 0.0008], ["Se", 0.7194, 0.4742, 0.1281], ["W", 0.0545, 0.3083, 0.0654], ["Se", 0.7226, 0.9753, 0.0016], ["Se", 0.7221, 0.975, 0.1294], ["O", 0.2787, 0.3916, 0.3996], ["O", 0.755, 0.6258, 0.8149], ["Si", 0.4535, 0.2497, 0.2889], ["Si", 0.555, 0.1937, 0.8157], ["O", 0.2744, 0.8747, 0.7275], ["La", 0.6868, 0.4074, 0.3892], ["La", 0.9507, 0.4031, 0.6743], ["O", 0.0293, 0.8825, 0.3752], ["O", 0.2718, 0.1503, 0.7486], ["La", 0.0378, 0.6959, 0.5732], ["O", 0.3039, 0.3894, 0.5746], ["O", 0.2224, 0.3591, 0.7364], ["O", 0.4774, 0.7191, 0.4897], ["O", 0.6251, 0.8115, 0.2536], ["O", 0.058, 0.4603, 0.4113], ["La", 0.0604, 0.6815, 0.4001], ["O", 0.7531, 0.6299, 0.2723], ["Si", 0.1726, 0.211, 0.7557], ["O", 0.5855, 0.1857, 0.4481], ["O", 0.7887, 0.1528, 0.4664], ["Si", 0.291, 0.6848, 0.8427], ["Si", 0.6198, 0.475, 0.8136], ["O", 0.8903, 0.5408, 0.3313], ["O", 0.8262, 0.0853, 0.7913], ["O", 0.3177, 0.0058, 0.4474], ["Si", 0.8719, 0.8174, 0.3912], ["O", 0.1109, 0.1383, 0.5791], ["O", 0.8791, 0.4975, 0.2361], ["Si", 0.8849, 0.612, 0.2784], ["O", 0.8262, 0.6669, 0.4139], ["O", 0.5605, 0.1588, 0.7557], ["Si", 0.1387, 0.2974, 0.5794], ["Si", 0.3716, 0.8111, 0.3709], ["O", 0.7585, 0.6398, 0.6439], ["O", 0.2536, 0.8227, 0.3415], ["O", 0.6639, 0.3599, 0.8262], ["O", 0.8955, 0.4603, 0.5917], ["O", 0.5607, 0.5517, 0.3893], ["Si", 0.0522, 0.2298, 0.2799], ["O", 0.4414, 0.2929, 0.4033], ["Si", 0.6958, 0.5659, 0.5903], ["O", 0.4412, 0.9046, 0.248], ["O", 0.4881, 0.958, 0.3973], ["O", 0.8256, 0.2618, 0.3667], ["O", 0.084, 0.3107, 0.5237], ["O", 0.6407, 0.4029, 0.5951], ["O", 0.7021, 0.2425, 0.541], ["O", 0.7048, 0.9053, 0.5228], ["La", 0.6599, 0.6758, 0.4824], ["O", 0.2237, 0.6374, 0.5528], ["O", 0.2921, 0.7022, 0.4144], ["O", 0.1869, 0.6039, 0.7182], ["O", 0.0111, 0.7597, 0.2663], ["Si", 0.14, 0.5497, 0.7767], ["Si", 0.2973, 0.7638, 0.7007], ["Si", 0.5461, 0.8589, 0.522], ["La", 0.5243, 0.2826, 0.6896], ["O", 0.406, 0.1538, 0.8348], ["O", 0.0708, 0.3287, 0.6264], ["O", 0.6516, 0.7588, 0.7647], ["O", 0.5012, 0.962, 0.4972], ["Si", 0.4224, 0.4983, 0.6101], ["O", 0.7747, 0.4671, 0.7075], ["La", 0.8894, 0.8996, 0.262], ["O", 0.3257, 0.1206, 0.3161], ["O", 0.9981, 0.6656, 0.6681], ["O", 0.2733, 0.5547, 0.8058], ["O", 0.7159, 0.2526, 0.6436], ["O", 0.8046, 0.4059, 0.4599], ["O", 0.0046, 0.3987, 0.8978], ["O", 0.099, 0.804, 0.488], ["Si", 0.193, 0.0562, 0.594], ["Si", 0.8475, 0.6203, 0.6888], ["Si", 0.4277, 0.423, 0.4167], ["O", 0.0757, 0.9053, 0.6119], ["O", 0.4804, 0.8313, 0.5788], ["Si", 0.4687, 0.0278, 0.4494], ["O", 0.2595, 0.6367, 0.9017], ["La", 0.253, 0.5187, 0.4733], ["Si", 0.9472, 0.0534, 0.7861], ["O", 0.4741, 0.7887, 0.3317], ["La", 0.1893, 0.1398, 0.3827], ["O", 0.1052, 0.0069, 0.2245], ["O", 0.4313, 0.8167, 0.8347], ["O", 0.4368, 0.3818, 0.2866], ["O", 0.0881, 0.1722, 0.8121], ["Si", 0.7328, 0.2533, 0.4804], ["O", 0.0443, 0.3389, 0.32], ["O", 0.2957, 0.1192, 0.641], ["La", 0.4284, 0.5596, 0.7329], ["O", 0.8008, 0.6399, 0.5448], ["La", 0.5572, 0.6133, 0.3049], ["O", 0.6279, 0.1228, 0.8448], ["La", 0.5826, 0.9474, 0.7759], ["O", 0.2584, 0.0293, 0.5429], ["La", 0.8616, 0.2886, 0.8394], ["La", 0.7439, 0.0221, 0.386], ["O", 0.9925, 0.1906, 0.4061], ["Si", 0.7861, 0.7542, 0.7785], ["O", 0.5148, 0.4742, 0.8563], ["La", 0.9358, 0.0819, 0.4992], ["La", 0.1269, 0.9368, 0.7017], ["O", 0.4462, 0.4724, 0.4755], ["O", 0.4422, 0.7812, 0.7149], ["O", 0.9004, 0.8991, 0.8034], ["Si", 0.5529, 0.8897, 0.2785], ["O", 0.8323, 0.8944, 0.4357], ["O", 0.6714, 0.0321, 0.3028], ["O", 0.5623, 0.579, 0.5763], ["O", 0.2709, 0.7614, 0.639], ["O", 0.0318, 0.0998, 0.3124], ["O", 0.0217, 0.0838, 0.7288], ["O", 0.8704, 0.7412, 0.7295], ["O", 0.5403, 0.4387, 0.7602], ["O", 0.4569, 0.4448, 0.6608], ["O", 0.1179, 0.0484, 0.4675], ["O", 0.781, 0.8283, 0.3442], ["O", 0.1924, 0.3026, 0.2476], ["O", 0.4291, 0.1753, 0.2316], ["La", 0.797, 0.2684, 0.2784], ["O", 0.9957, 0.4176, 0.7705], ["Si", 0.1914, 0.9677, 0.4873], ["Si", 0.9892, 0.3204, 0.3808], ["O", 0.6042, 0.2868, 0.3077], ["O", 0.9232, 0.1778, 0.2427], ["La", 0.2512, 0.9277, 0.2628], ["Si", 0.3369, 0.7065, 0.5963], ["O", 0.1514, 0.6687, 0.8154], ["O", 0.3737, 0.6042, 0.6281], ["Si", 0.7403, 0.3352, 0.5913], ["H", 0.4951, 0.2149, 0.2046], ["H", 0.2816, 0.3329, 0.2638], ["H", 0.153, 0.1049, 0.2228], ["H", 0.919, 0.534, 0.2031], ["H", 0.32, 0.7026, 0.926], ["H", 0.3447, 0.1446, 0.8068], ["H", 0.5519, 0.5273, 0.8865], ["H", 0.0932, 0.4714, 0.9073]]}, "definitions": "The barrier for holes is the channel's valence edge less the insulator's, and that for electrons is the insulator's conduction edge less the channel's. By our own rule, the glass's valence edge passes over one filled level for every 20 anions, which in oxides usually puts it 0.2 to 0.7 eV under the highest, and with nitrogen can put it further. Its conduction edge passes over up to as many empty levels that are spread over fewer than ten atoms.", "run_times": ["r²SCAN and HSE06 on the channel in our DFT code, 2 runs (3 to 12 atoms): 24 to 45 s each on 16 vCPUs (AMD EPYC, Intel Xeon).", "melt, quench and vibrations of the glass with PET-MAD, 6 runs (112 atoms): 1,949 to 2,708 s each on 4 vCPUs (AMD EPYC).", "r²SCAN relaxation of the glass in our DFT code, 6 runs (112 atoms): 209 to 543 s each on 16 vCPUs (AMD EPYC).", "levels of the glass in our DFT code, once with HSE06 and twice with dielectric-dependent PBE0, 6 runs (112 atoms): 307 to 638 s each on 16 vCPUs (AMD EPYC).", "melt and quench of the film with PET-MAD, 16 runs (138 atoms): 1,611 to 3,012 s each on 4 vCPUs (AMD EPYC).", "relaxation of the sheet on the film with PET-MAD and D3, 16 runs (174 atoms): 402 to 832 s each on 4 vCPUs (AMD EPYC).", "r²SCAN+rVV10 relaxation of the stack in our DFT code, 16 runs (174 atoms): 75 to 143 s each on 16 vCPUs (AMD EPYC, Intel Xeon)."]}